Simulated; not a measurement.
{"formula": "BaFe2AmO5", "space_group": "P4/mmm", "property": "band gap", "method": {"name": "HSE06, without phonons or spin–orbit coupling", "program": "our DFT code", "known_error": "We have no test on such magnets, and in our tests on four magnetic dioxides of actinides HSE06 missed the measured gap by 0.3 eV on average."}, "notes": ["Whether the gap is direct is judged in the zone of the magnetic cell, which is twice as large as the crystal's primitive cell and folds its bands.", "With americium this gap may depend on the code: in our one test, of its diiodide, VASP's was 0.4 eV narrower than our DFT code's.", "HSE06 can hold up moments and open a false gap in a compound that is really a metal, as many with one d electron or a mixed valence are.", "HSE06 with spin–orbit coupling isn't set up here for magnets.", "Spin–orbit coupling, which is left out, splits a partly filled f shell, and may change this gap markedly.", "The remaining notes are on the crystal's structure and ground state.", "Nearly all the compounds of Am from which the hull is built are copies of like elements' compounds, so a missing competing phase is likelier than usual.", "A partly filled 5f shell has several states in r²SCAN, and a calculation can end in one that is up to 0.1 eV per atom above the lowest, with another gap and another ranking of the magnetic orders. In our tests against measurement, r²SCAN bound trivalent americium too weakly, by about 0.8 eV for each Am atom, and tetravalent by 0.4. So it can make americium divalent where it really isn't.", "The ground state's moments on americium are the spins alone, without the orbital moments that spin–orbit coupling brings. In trivalent americium, the usual kind, the orbital moment cancels the spin, so americium may really have no moment.", "r²SCAN puts the filled 5f levels of americium too high and the empty ones too low, which can close a gap.", "r²SCAN+U can choose the wrong magnetic order, or give one to a crystal that really has none."], "caution": "The crystal's structure or ground state is in some doubt; see the notes after the results.", "structure": {"cell": {"a": 3.965, "c": 7.608}, "sites": [["Ba", "1a", 0, 0, 0], ["Fe", "2h", 0.5, 0.5, 0.2657], ["Am", "1b", 0, 0, 0.5], ["O", "1c", 0.5, 0.5, 0], ["O", "4i", 0, 0.5, 0.3057]], "relaxed_in": "r²SCAN+U (U = 2.5 eV on Fe)", "starting_structure": "a calculated one, made by putting other elements into a structure from the Materials Project or the Crystallography Open Database, with its cell estimated from like compounds, by learned potentials and a fit to DFT's volumes"}, "values": {"band_gap_eV": 0.2, "gap_type": "indirect", "least_direct_gap_eV": 0.3, "band_gap_with_spin_orbit_eV": null, "sizes_of_the_largest_moments_within_atomic_spheres_μB": {"Am": 5.54, "Fe": 3.76, "O": 0.2}}, "ground_state": {"method": "r²SCAN+U", "program": "our DFT code", "energy_above_hull_meV_per_atom": 18, "band_gap_eV": 0.0, "band_gap_with_spin_orbit_eV": 0.0, "magnetic_order": "antiferromagnetic"}, "notes_on_the_results": {"notes": ["The remaining notes are on the crystal's structure and ground state.", "The crystal lies 18 meV per atom above another structure of this formula, one built by analogy with a form of BaNdFe₂O₅, in space group Pmma.", "The lowest calculated mixture of competing phases rests on the fitted energy of Fe, with which that metal's compounds are usually off by 0.1 eV for each of its atoms, and seldom by over 0.3. Alloys and other metal-rich compounds of Fe are left out in r²SCAN+U, and one of them might lower the mixture.", "In its magnetic order, a distortion strains the crystal by up to 0.2%, which is averaged out in the structure that is given.", "The crystal comes out as a metal with its U, which suits insulators: a U favours moments, and an order of charges or orbitals that would open a gap can be missed.", "Spin–orbit coupling takes the ground state's density of states at the Fermi level from 0.06 to 0.10 per eV per atom."]}, "run_times": {"this_property": ["Our DFT code, HSE06 single point with band energies, 3 runs (18 atoms, 64 k-points, spin-polarised): from 5.7 min to 20 min (both of those: bands at 1 k-point) on 16 vCPUs (AMD EPYC), summing to 34 min.", "Our DFT code, PBEsol+U single point, 2 runs (18 atoms, 18 k-points, spin-polarised): 24 to 27 s each on 4 vCPUs (AMD EPYC).", "Our DFT code, PBEsol+U search for the lowest filling of the orbitals (18 atoms, 18 k-points, spin-polarised, light settings): 4.3 min on 4 vCPUs (AMD EPYC).", "Together these used 9.5 vCPU-hours."]}}